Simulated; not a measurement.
{"formula": "Ag5Zn4Sn", "space_group": "P4/mmm", "property": "plasma frequency and Fermi velocity", "method": {"name": "r²SCAN", "program": "The DFT code and BoltzTraP2 26.3.1", "known_error": "In our tests on 28 metals, its plasma frequencies missed the measured ones by 13% in the median and were mostly too high, most of all in the magnets Fe and FeSn, at 1.7 and 2.6 times the measured."}, "notes": ["BoltzTraP2 interpolated the bands from 1936 irreducible k-points. The sums over the Fermi surface are at 300 K, without spin–orbit coupling. The plasma frequency is Drude's, unscreened. All electrons are taken to have one mean free path λ, which isn't calculated. Correlations that make electrons heavier are left out.", "The remaining notes are on the crystal's structure and ground state.", "r²SCAN puts grey tin, the reference for Sn, about 0.1 eV per atom too far below white tin, the metal (against the real difference in Mehl et al., arXiv:2010.07168). So a metal's formation energy can be about 0.1 eV too high for each Sn atom, as our fit to measured intermetallics also finds, with a wide scatter. That changes its energy above the hull only where elemental Sn is a competing phase."], "values": {"plasma_frequency_eV": 7.55, "rms_fermi_velocity_1e5_m_per_s": 12.0, "resistivity_times_mean_free_path_1e-16_ohm_m2": 10.8, "lowest_plasma_frequency_eV": 6.77, "highest_plasma_frequency_eV": 7.91, "resistivity_times_mean_free_path_along_best_axis_1e-16_ohm_m2": 9.79, "resistivity_times_mean_free_path_along_worst_axis_1e-16_ohm_m2": 13.7}, "structure": {"cell": {"a": 3.039, "c": 18.245}, "sites": [["Ag", "1a", 0, 0, 0], ["Ag", "2g", 0, 0, 0.1837], ["Ag", "2g", 0, 0, 0.3685], ["Zn", "2h", 0.5, 0.5, 0.0922], ["Zn", "2h", 0.5, 0.5, 0.2768], ["Sn", "1d", 0.5, 0.5, 0.5]], "relaxed_in": "r²SCAN", "starting_structure": "a calculated one from the Alexandria database"}, "ground_state": {"method": "r²SCAN", "program": "dft", "energy_above_hull_meV_per_atom": 59, "magnetic_order": "none"}, "notes_on_the_results": {"notes": ["The plasma frequency is 7.91 eV in the ab plane and 6.77 along c, with a root mean square of 7.55. On their own k-mesh, these sums have 0.26 states per eV and atom at the Fermi level.", "The resistivity times λ is 9.79 × 10⁻¹⁶ Ω m² in the ab plane and 13.7 along c, with a harmonic mean of 10.8."]}, "run_times": {"this_property": ["r²SCAN single point with band energies (10 atoms, 324 k-points, bands at 63 k-points): 15 s on 4 vCPUs (AMD EPYC).", "r²SCAN single point with band energies, 11 runs (10 atoms, 324 k-points): from 9 s (bands at 144 k-points) to 18 s (bands at 646 k-points) on 16 vCPUs, summing to 2.2 min.", "BoltzTraP2, band interpolation and Boltzmann transport, 5 runs (10 atoms, 6 bands): from 10 s (63 irreducible k-points) to 31 s (1,936 irreducible k-points) on 4 vCPUs (Intel Xeon), summing to 83 s.", "Together these used 42 vCPU-minutes."]}}